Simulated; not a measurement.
{"property": "core-level binding energies and their shifts (XPS)", "surface": "Ru(0001), with a quarter layer of O in hcp hollows (2×2)", "species": "SiMe2Cl2 (dichlorodimethylsilane), adsorbed whole. 1 of its Cl is bonded to 1 Ru of the surface.", "structure_from": "r²SCAN+rVV10 in our DFT code relaxed it, after a search with a learned potential. It's the lowest structure found in which the adsorbate stays whole, but the search also met a lower product of a reaction. In that functional it lies at -0.96 eV from the clean slab and the free adsorbate.", "series": ["Core levels after adsorption of the methylchlorosilanes on Ru(0001), with a quarter layer of O in hcp hollows (2×2), changing the number of Cl", "Core levels after adsorption of SiMe2Cl2 on the metals, nitrides and oxides that meet in selective deposition, changing the surface", "Core levels after adsorption of SiMe2Cl2 on Ru(0001), changing how the surface is ended"], "slab": "The slab was cut from the bulk crystal, with 4 atomic layers. The lowest 2 are held at the bulk's places. Here its cell has 64 Ru, 4 O, Si, 2 C, 6 H and 2 Cl in all, on 1.01 nm², which makes 0.99 of the added species per nm².", "definition": "A binding energy is the energy that takes one electron out of that atom's core shell, with the other electrons relaxed and the nuclei held, as in the main line of an X-ray photoelectron spectrum (XPS). It counts from the Fermi level. For a shift from a gas, the clean face's work function is added. A shift is this line less the other, so that a positive one is a higher binding energy. Its initial-state part is the change in the depth of the shell's Kohn–Sham level without a hole, and its final-state part is the rest, which is negative where the hole is better screened. Satellites, multiplets and vibrations are left out.", "method": "Plane-wave PAW DFT in VASP 6.6.1, in r²SCAN, RPBE and PBEsol, all on that one structure, with a cutoff of 450 eV, real-space projectors, Gaussian smearing of 0.15 eV, a shifted 3×3 mesh, and the Coulomb kernel cut off across the vacuum. The PAW files are Ru, O, Si_GW, C, H and Cl_GW. Each energy is the difference of two self-consistent total energies, with and without the hole (ΔSCF). The hole is spherical and has no spin, and the rest of the core is frozen. The runs have no spin. The electron goes to the Fermi level. Our own classical correction, for a charge and its mirror image with the calculated dipole, takes out the repulsion of the hole's periodic images. Charges are Bader's, from critic2, and count the hole's own. They're only a rough guide to a shift, since a hole makes its atom's basin swell, and the border between two atoms of one element moves easily. So a species' gain of Bader electrons overstates what the hole draws from the slab, most of all where its atom is bonded to the surface. A bond here is a distance within about 0.4 Å of the sum of two covalent radii.", "scale": "The calculation gives only differences, so each functional is made to match one measured line of each element, which no shift depends on: Si 2p3/2 at 107.1 eV in SiH4 gas (our estimate from the 107.3 eV that Ozaki et al., 2016 give for Si 2p, which we take for the doublet's centre); Cl 2p3/2 at 207.39 eV in HCl gas (as given by Beach, 1985); C 1s at 290.84 eV in CH4 gas (as given by Wang and Chong, 2025); Ru 3d5/2 at 280 eV from the Fermi level in ruthenium (as given by the X-Ray Data Booklet).", "known_errors": "Our lab check was on faces of metals, clean and with atoms or small molecules. r²SCAN missed 19 measured shifts of the substrate's own top atoms by 0.07 eV on average, or 20% of their mean size (RPBE by 0.06 eV and PBEsol by 0.06 eV), and by 0.1 at most, and had the right sign in 15 of the 15 of 0.2 eV or more. It missed 34 binding energies by 0.20 eV on average, or 0.05% (RPBE by 0.26 eV and PBEsol by 0.27 eV), and by 0.7 at most. In a change of those from one species or surface to another it missed by 0.29 eV, or 23% of the changes' mean size. That met our own marks. It had no case like this one, with such a species on this sort of substrate, so these values' errors may be larger. On the molecules by which we chose the PAW files, r²SCAN's shifts differed on average from those of all-electron PySCF, whose whole core relaxes, by 0.18 eV for Si (7%; 6 molecules; 0.11 eV in the final-state part alone), 0.09 eV for Cl (3%; 7 molecules; 0.03 eV in the final-state part alone), 0.05 eV for C (1%; 10 molecules; 0.03 eV in the final-state part alone) and 0.34 eV for Ru (5%; 3 molecules; 0.07 eV in the final-state part alone). In tests on Al, Cu or Ru, a line moved by 0.02 eV on average and 0.07 at most with the holes twice as far apart, at the same coverage (6 holes, in PBEsol); by 0.01 eV on average and 0.02 at most with a finer k-mesh (6 holes, in PBEsol); by 0.04 eV on average and 0.14 at most with a cutoff of 600 eV and exact projectors (6 holes, in r²SCAN). At the top of a tall species the holes' distance moved one by 0.11 eV. No thicker slab of a metal was tested. No shift of a surface species from a free molecule was checked against measurements, and such a one also has the error of the face's vacuum level. The lines are for this coverage, and include the field of the species in the other cells. In three PBEsol tests outside metals, a quarter of the coverage moved a line by 0.14 to 0.37 eV, or 14 to 27% of the species' change to the vacuum level. A line also depends on its structure: bonds 0.02 Å shorter moved one molecule's Hf 4f by 0.22 eV.", "substrate": {"about": "Its own lines are of a hole in a supercell of 96 atoms of the bulk crystal, at the slab's calculated lattice. The scales' crystals have lattices of their own, so even a pure metal's line can differ a little from the one that sets its scale.", "binding_energy_eV": {"Ru 3d5/2": {"r²SCAN": 279.99, "RPBE": 280.0, "PBEsol": 279.99}}, "clean_face's_work_function_eV": {"r²SCAN": 5.21, "RPBE": 5.02, "PBEsol": 5.3}, "work_function_with_the_species_in_r²SCAN_eV": 4.69}, "lines": [{"line": "Si 2p3/2", "atom": "Si1", "which_is": "Si in SiMe2Cl2, bonded to 2 C and 2 Cl", "atoms_like_it_with_itself": 1, "bond_lengths_ang": {"C": [1.84, 1.84], "Cl": [2.06, 2.13]}, "height_over_the_clean_face's_outermost_heavy_atom_ang": 2.8, "binding_energy_eV": {"r²SCAN": 101.98, "RPBE": 101.87, "PBEsol": 101.78}, "shifts": [{"from": "free SiMe2Cl2's Si bonded to 2 C and 2 Cl", "eV": {"r²SCAN": -0.88, "RPBE": -1.0, "PBEsol": -0.9}, "initial-state_part_in_r²SCAN_eV": 0.95, "final-state_part_in_r²SCAN_eV": -1.83}], "in_r²SCAN": {"bader_charge_without_and_with_the_hole_e": [2.8, 1.83], "species'_gain_of_bader_electrons_with_the_hole": 0.52, "correction_for_the_hole's_images_already_included_eV": -0.13}}, {"line": "Cl 2p3/2", "atom": "Cl2", "which_is": "Cl in SiMe2Cl2, bonded to Si, and to Ru of the surface", "atoms_like_it_with_itself": 1, "bond_lengths_ang": {"Si": [2.13], "surface Ru": [2.56]}, "height_over_the_clean_face's_outermost_heavy_atom_ang": 1.4, "binding_energy_eV": {"r²SCAN": 199.7, "RPBE": 199.69, "PBEsol": 199.62}, "shifts": [{"from": "free SiMe2Cl2's Cl bonded to Si", "eV": {"r²SCAN": -0.91, "RPBE": -1.03, "PBEsol": -0.89}, "initial-state_part_in_r²SCAN_eV": 1.51, "final-state_part_in_r²SCAN_eV": -2.42}], "in_r²SCAN": {"bader_charge_without_and_with_the_hole_e": [-0.71, -0.1], "species'_gain_of_bader_electrons_with_the_hole": 0.35, "correction_for_the_hole's_images_already_included_eV": -0.08}}, {"line": "C 1s", "atom": "C3", "which_is": "C in SiMe2Cl2, bonded to 3 H and Si", "atoms_like_it_with_itself": 2, "bond_lengths_ang": {"H": [1.09, 1.09, 1.09], "Si": [1.84]}, "height_over_the_clean_face's_outermost_heavy_atom_ang": 2.7, "binding_energy_eV": {"r²SCAN": 284.4, "RPBE": 284.49, "PBEsol": 284.35}, "shifts": [{"from": "free SiMe2Cl2's C bonded to 3 H and Si", "eV": {"r²SCAN": -0.91, "RPBE": -0.97, "PBEsol": -0.92}, "initial-state_part_in_r²SCAN_eV": 0.68, "final-state_part_in_r²SCAN_eV": -1.59}], "in_r²SCAN": {"bader_charge_without_and_with_the_hole_e": [-0.73, -1.44], "species'_gain_of_bader_electrons_with_the_hole": 0.27, "correction_for_the_hole's_images_already_included_eV": -0.24}}, {"line": "Cl 2p3/2", "atom": "Cl4", "which_is": "Cl in SiMe2Cl2, bonded to Si", "atoms_like_it_with_itself": 1, "bond_lengths_ang": {"Si": [2.06]}, "height_over_the_clean_face's_outermost_heavy_atom_ang": 4.6, "doubt": "With a hole in every cell the work function is under 2 eV, so the species probably draws too many electrons. In one such test, putting the holes twice as far apart cut those by 30%, and the line by 0.11 eV. The hole draws much of an electron from the slab, although it lies over 4 Å above the surface. That state may be weak in a spectrum, whose main line would then lie higher.", "binding_energy_eV": {"r²SCAN": 200.19, "RPBE": 200.2, "PBEsol": 200.05}, "shifts": [{"from": "free SiMe2Cl2's Cl bonded to Si", "eV": {"r²SCAN": -0.42, "RPBE": -0.52, "PBEsol": -0.45}, "initial-state_part_in_r²SCAN_eV": 0.82, "final-state_part_in_r²SCAN_eV": -1.24}], "in_r²SCAN": {"bader_charge_without_and_with_the_hole_e": [-0.76, -0.07], "species'_gain_of_bader_electrons_with_the_hole": 0.43, "correction_for_the_hole's_images_already_included_eV": -0.41}}, {"line": "Ru 3d5/2", "atom": "Ru5", "which_is": "surface Ru bonded to 9 Ru, and to Cl of the species", "atoms_like_it_with_itself": 1, "bond_lengths_ang": {"Ru": "2.58 to 2.72", "species Cl": [2.56]}, "height_over_the_clean_face's_outermost_heavy_atom_ang": -1.2, "binding_energy_eV": {"r²SCAN": 279.59, "RPBE": 279.62, "PBEsol": 279.66}, "shifts": [{"from": "the substrate's own line", "eV": {"r²SCAN": -0.4, "RPBE": -0.37, "PBEsol": -0.34}, "initial-state_part_in_r²SCAN_eV": -0.37, "final-state_part_in_r²SCAN_eV": -0.03}], "in_r²SCAN": {"bader_charge_without_and_with_the_hole_e": [0.07, -0.22], "correction_for_the_hole's_images_already_included_eV": 0.0}}], "agreement_of_the_functionals": {"shifts_whose_sign_they_agree_on": 5, "shifts_whose_sign_they_disagree_on": 0, "their_mean_span": "0.10 eV, or 14% of the shifts' mean size"}, "clean_face's_top_atoms'_binding_energies_in_r²SCAN_eV": ["Ru bonded to O and 9 Ru, 1.1 Å deep: 280.10", "Ru bonded to 9 Ru, 1.2 Å deep: 279.49", "Ru bonded to 12 Ru, 3.2 Å deep: 280.20"], "structure": {"about": "In Å, with z along the outward normal. The atoms with lines are numbered, and the rest of the species and the slab's nearest atoms follow.", "cell_ang": [[10.788, 0.0, 0.0], [-5.394, 9.343, 0.0], [0.0, 0.0, 23.0]], "atoms": ["Si1 0.00 0.00 0.00", "Cl2 1.36 0.75 -1.46", "C3 -1.59 0.91 -0.13", "Cl4 0.94 0.57 1.74", "Ru5 1.14 0.62 -4.01", "C -0.02 -1.84 -0.09", "H -0.54 -2.23 0.79", "H -0.54 -2.18 -0.98", "H 0.99 -2.24 -0.09", "H -2.14 0.62 -1.03", "H -1.42 1.99 -0.15", "H -2.21 0.68 0.75", "O -1.54 -0.93 -2.82", "Ru 1.15 -0.96 -6.05", "Ru -0.22 1.42 -6.05", "Ru 2.52 1.41 -6.05", "Ru -0.12 -1.77 -3.97", "Ru -1.56 0.71 -3.97", "Ru 2.42 -1.77 -3.97", "Ru -0.29 2.93 -3.97", "Ru 3.86 0.71 -3.97", "Ru 2.59 2.92 -3.97", "O 1.15 3.74 -2.84", "O 3.85 -0.94 -2.84"]}, "run_times": ["the ground state of a slab in VASP, in PBEsol and then RPBE and then r²SCAN (79 atoms): 1,796 s on 16 vCPUs (AMD EPYC).", "a core hole of a slab in VASP, in PBEsol and then RPBE and then r²SCAN, 5 runs (79 atoms): 1,297 to 2,205 s each on 16 vCPUs (AMD EPYC, Intel Xeon)."]}